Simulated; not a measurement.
{"material": "P4/nmm InBi(001) on R-3m Ge₄As₂Te₇(0001)", "family": "metals on semiconductors and insulators", "design": {"substrate": "Ge4As2Te7", "film": "InBi", "fit": 1}, "method": "One abrupt interface between two stoichiometric slabs in vacuum, at 0 K, with the film strained to the substrate. Indices are on the axes of each space group's standard setting. Each crystal was relaxed beforehand in r²SCAN+rVV10 in VASP. The learned potential PET-MAD ranked its faces and endings, and with D3 chose the arrangement, and but for magnetic metals and some other magnets set the film's thinning and inner displacements and each slab's far face, which DFT holds as they are. r²SCAN+rVV10 in our DFT code (PAW, 480 eV, dipole correction) relaxed up to 6 Å on each side of the interface, and the same atoms of each slab alone, for up to three pairs of endings. The values are those of the pair with the highest work of separation less the cost of its two cuts, which is the potential's less what the bare slabs gain in DFT. Band edges are those of the unstrained bulk crystals in HSE06, plus any spin–orbit shift, lined up by the atoms' potentials in each slab's middle, and followed to the interface along any field there. The spin–orbit shifts of Ge₄As₂Te₇ are HSE06's own, on that build. They're how far the whole zone's edges move, against the mean potential, when the coupling is turned on.", "check_against_measurements": {"summary": "The barriers were compared with published measurements on 249 pairs, whatever face was measured and with a pair's two barriers related by its measured gap, and were 0.45 eV off for electrons and 0.53 for holes (root mean square), with the largest misses on wide gaps. Their differences between two substrates under one metal beat predicting none, though for electrons only narrowly without the gaps of over 5 eV, but those between two metals on one substrate didn't: they were 0.44 eV off against 0.38, though 70% of those measured at 0.2 eV or more had the right sign. The works were compared with those of 62 pairs, mostly from liquid drops on ceramics or glass and then raised by 28% (the median by which the solid metals' calculated surface energies exceed their liquids' measured surface tensions), and were 0.76 J/m² too high on average, most of all on nitrides, SiC and diamond, and their differences were worse than predicting none (1.04 against 0.54 J/m²). The dipole is unchecked. Where two metals' barriers were calculated to differ by 0.65 eV or more, the measured difference was typically a third of that, so a ranking of metals is the calculation's, and may not hold in real contacts. The 25 electron barriers that were calculated at 0.6 eV or less, with 1.5 eV or more for holes, were 0.5 eV too low on average. About a fifth of the library was added after this comparison: most of its magnets, ordered alloys and semimetals, every crystal of over 24 atoms, and those with Pr, Nd or a noble gas. Eleven electron barriers with those metals, seven of them Cr's, were then 0.77 eV off, or 0.43 without Cr on BN, which was 2.2 eV too low. Three more were stopped unfinished.", "properties": {"electron barrier": {"bar": "missed, with an error in a change of substrate of 0.63 eV, against a bar of 0.40 and 1.31 for predicting no change", "least_change_taken_as_resolved": "0.65 eV"}, "hole barrier": {"bar": "missed, with an error in a change of substrate of 0.80 eV, against a bar of 0.40 and 1.71 for predicting no change", "least_change_taken_as_resolved": "0.8 eV"}}, "failed": {"a barrier's change between two metals on one substrate": "an error of 0.44 eV, against a bar of 0.40 and 0.38 for predicting no change", "work of separation": "an error in a change of 1.04 J/m², against a bar of 0.45 and 0.54 for predicting no change"}}, "known_limit": "Against measurements of liquid metals on crystals with a gap, this method's works of separation did worse than predicting no change. They are those of ideal, clean faces, and can be many times the measured ones, above all on diamond, SiC and nitrides. Our DFT code often warns that a k-mesh, which is shifted off Γ, lacks the crystal's symmetry. For 107 bulk crystals with that warning, the HSE06 gaps were within 0.1 eV of VASP's. Its effect on the slabs is untested.", "warnings": ["Nothing tests how far the two crystals would react in time, or whether this interface could be grown. Other faces, endings or oxygen contents can give very different values."], "caution": "Some of these results are doubtful; see the notes after them.", "substrate": {"formula": "Ge4As2Te7", "space_group": "R-3m", "lattice_lengths_A": [4.142, 4.142, 70.963], "face": "(0001)", "cells_in_the_ending": 1, "outer_planes_before_relaxing": "Te, As at 1.5 Å", "on_the_relaxed_bare_face": "each element's outermost atom lies at a depth of 0.0 Å for Te, 1.5 Å for As and 5.0 Å for Ge", "hse06_gap_eV": 0.12, "r2scan_rvv10_gap_without_spin_orbit_coupling_eV": 0.11, "spin_orbit_coupling_included": true, "bare_ionisation_energy_eV": 4.47, "bare_electron_affinity_eV": 4.35}, "film": {"formula": "InBi", "space_group": "P4/nmm", "lattice_lengths_A": [4.867, 4.867, 5.165], "face": "(001)", "cells_in_the_ending": 1, "outer_planes_before_relaxing": "Bi, In₂ at 1.9 Å", "on_the_relaxed_bare_face": "each element's outermost atom lies at a depth of 0.0 Å for Bi and 1.8 Å for In", "note": "The lattice lengths are the unstrained crystal's, and the bare levels the strained film's.", "bare_work_function_eV": 4.58}, "fit": "3 cells of InBi(001) on 5 of Ge₄As₂Te₇(0001), with [110] along [10-10], in 74.3 Å² and 101 atoms; the film is strained by +4.2% and +0.3% in the plane and −5.0% along its normal", "values": {"electron_barrier_eV": 0.24, "hole_barrier_eV": -0.12, "work_of_separation_J_per_m2": 0.34, "shortest_distance_across_A": 3.44, "interface_dipole_eV": -0.01}, "standard_errors": {"electron_barrier_eV": 0.2, "hole_barrier_eV": 0.2, "interface_dipole_eV": 0.2}, "definitions": {"electron_barrier_eV": "The substrate's conduction edge less the Fermi level.", "hole_barrier_eV": "The Fermi level less the substrate's valence edge.", "work_of_separation_J_per_m2": "The energy to part the interface into two relaxed slabs, with the film still strained.", "shortest_distance_across_A": "The shortest distance between an atom of the substrate and one of the film.", "interface_dipole_eV": "How far joining raises the film's levels against the substrate's, from where a common vacuum level puts them.", "standard_errors": "Rough allowances for tied endings, a field in a slab, charge in r²SCAN's bands or a semimetal's gap on the k-mesh. They aren't statistical, and leave out the method's own error."}, "search": ["the learned potential PET-MAD, with D3's dispersion, relaxed 32 placings, and has a work of separation of 0.31 J/m² for this one", "Ge₄As₂Te₇ ends, before relaxing and in one cell of its face, in Te, As at 1.5 Å", "InBi ends, before relaxing and in one cell of its face, in Bi, In₂ at 1.9 Å"], "other_endings": [], "bonding": "shortest distance across 3.44 Å (Bi–Te, the film's atom first); contacts within 1.17 times their covalent radii and 0.7 Å of both atoms' shortest: none", "structure": {"cell_A": [[0.0, 7.175, 0.0], [-10.356, -3.587, 0.0], [0.0, 0.0, 50.4]], "symbols": "Te As Te Ge Te Ge Te Ge Te Ge Te As Te Te As Te Ge Te Ge Te Ge Te Ge Te As Te Te As Te Ge Te Ge Te Ge Te Ge Te As Te Te As Te Ge Te Ge Te Ge Te Ge Te As Te Te As Te Ge Te Ge Te Ge Te Ge Te As Te Bi In In Bi Bi In In Bi Bi In In Bi Bi In In Bi Bi In In Bi Bi In In Bi Bi In In Bi Bi In In Bi Bi In In Bi", "substrate_atoms": 65, "positions_from_the_learned_potential_A": [[-4.14, 0.0, 6.82], [-8.28, 2.39, 8.35], [-6.21, 1.2, 10.19], [-8.28, 0.0, 11.85], [-8.28, 2.39, 13.65], [-6.21, 1.2, 15.36], [-8.28, -0.0, 17.12], [-8.28, 2.39, 18.88], [-6.21, 1.2, 20.6], [-6.21, 3.59, 22.39], [-8.26, 2.39, 24.06], [-6.23, 1.19, 25.9], [-0.03, 0.05, 27.44], [-10.35, -3.59, 6.82], [-4.14, 2.39, 8.35], [-2.07, 1.2, 10.19], [-4.14, 0.0, 11.85], [-4.14, 2.39, 13.65], [-2.07, 1.2, 15.36], [-4.14, -0.0, 17.12], [-4.14, 2.39, 18.88], [-2.07, 1.2, 20.6], [-2.07, 3.59, 22.39], [-4.16, 2.38, 24.06], [-2.1, 1.21, 25.91], [-6.22, 3.52, 27.45], [-2.07, 3.59, 6.82], [-6.21, -1.2, 8.35], [-4.14, 4.78, 10.19], [-6.21, 3.59, 11.85], [-6.21, -1.2, 13.65], [-4.14, 4.78, 15.36], [-6.21, 3.59, 17.12], [-6.21, -1.2, 18.88], [-4.14, 4.78, 20.6], [-4.14, -0.0, 22.39], [-6.21, -1.22, 24.06], [-4.16, 4.8, 25.91], [-8.32, 0.0, 27.45], [-6.21, 3.59, 6.82], [-10.35, -1.2, 8.35], [-8.28, -2.39, 10.19], [-10.36, -3.59, 11.85], [-10.36, -1.2, 13.65], [-8.28, -2.39, 15.36], [0.0, 0.0, 17.12], [-10.36, -1.2, 18.88], [-8.28, -2.39, 20.6], [-8.28, -0.0, 22.39], [-10.35, -1.18, 24.08], [-8.28, -2.38, 25.92], [-2.05, 3.63, 27.44], [-8.28, 0.0, 6.82], [-2.07, 5.98, 8.35], [-10.35, 1.2, 10.19], [-2.07, 3.59, 11.85], [-2.07, 5.98, 13.65], [0.0, 4.78, 15.36], [-2.07, 3.59, 17.12], [-2.07, 5.98, 18.88], [-0.0, 4.78, 20.6], [-0.0, 7.17, 22.39], [-2.09, 5.99, 24.08], [-10.35, 1.22, 25.91], [-4.14, -0.02, 27.45], [-9.88, -1.7, 43.58], [-1.23, 0.08, 41.85], [-1.25, 3.67, 41.85], [-2.95, 1.86, 40.01], [-9.87, -1.71, 38.79], [-1.24, 0.08, 36.95], [-1.24, 3.67, 36.94], [-2.96, 1.87, 35.1], [-9.86, -1.79, 33.9], [-1.26, 0.05, 32.03], [-1.23, 3.62, 32.07], [-2.99, 1.87, 30.29], [-6.42, 1.89, 43.58], [-8.13, 0.08, 41.85], [-8.15, 3.67, 41.85], [-9.86, 1.86, 40.01], [-6.42, 1.88, 38.79], [-8.14, 0.08, 36.95], [-8.15, 3.67, 36.94], [-9.86, 1.87, 35.1], [-6.4, 1.97, 33.91], [-8.13, 0.09, 32.12], [-8.13, 3.68, 32.0], [-9.85, 1.85, 30.3], [-2.97, 5.48, 43.58], [-4.68, 3.66, 41.85], [-4.7, 0.08, 41.85], [-6.4, -1.73, 40.01], [-2.97, 5.46, 38.79], [-4.69, 3.67, 36.95], [-4.69, 0.08, 36.94], [-6.41, -1.71, 35.1], [-2.96, 5.44, 33.9], [-4.69, 3.71, 32.0], [-4.71, 0.1, 32.09], [-6.42, -1.65, 30.26]], "relaxed_positions_A": [[-4.14, 0.0, 6.82], [-8.28, 2.39, 8.35], [-6.21, 1.2, 10.19], [-8.28, 0.0, 11.85], [-8.28, 2.39, 13.65], [-6.21, 1.2, 15.36], [-8.28, 0.0, 17.12], [-8.28, 2.39, 18.88], [-6.21, 1.2, 20.6], [-6.21, 3.59, 22.39], [-8.27, 2.39, 24.06], [-6.22, 1.18, 25.93], [-0.02, 0.05, 27.43], [-10.35, -3.59, 6.82], [-4.14, 2.39, 8.35], [-2.07, 1.2, 10.19], [-4.14, 0.0, 11.85], [-4.14, 2.39, 13.65], [-2.07, 1.2, 15.36], [-4.14, 0.0, 17.12], [-4.14, 2.39, 18.88], [-2.07, 1.2, 20.6], [-2.07, 3.59, 22.39], [-4.16, 2.38, 24.06], [-2.09, 1.23, 25.92], [-6.22, 3.53, 27.46], [-2.07, 3.59, 6.82], [-6.21, -1.2, 8.35], [-4.14, 4.78, 10.19], [-6.21, 3.59, 11.85], [-6.21, -1.2, 13.65], [-4.14, 4.78, 15.36], [-6.21, 3.59, 17.12], [-6.21, -1.2, 18.88], [-4.14, 4.78, 20.6], [-4.14, 0.0, 22.39], [-6.21, -1.22, 24.06], [-4.15, 4.79, 25.93], [-8.3, -0.0, 27.46], [-6.21, 3.59, 6.82], [-10.35, -1.2, 8.35], [-8.28, -2.39, 10.19], [-10.36, -3.59, 11.85], [-10.36, -1.2, 13.65], [-8.28, -2.39, 15.36], [0.0, 0.0, 17.12], [-10.36, -1.2, 18.88], [-8.28, -2.39, 20.6], [-8.28, 0.0, 22.39], [-10.36, -1.18, 24.08], [-8.28, -2.37, 25.93], [-2.05, 3.63, 27.44], [-8.28, 0.0, 6.82], [-2.07, 5.98, 8.35], [-10.35, 1.2, 10.19], [-2.07, 3.59, 11.85], [-2.07, 5.98, 13.65], [0.0, 4.78, 15.36], [-2.07, 3.59, 17.12], [-2.07, 5.98, 18.88], [0.0, 4.78, 20.6], [0.0, 7.17, 22.39], [-2.08, 5.99, 24.08], [-10.35, 1.23, 25.91], [-4.14, -0.02, 27.46], [-9.87, -1.7, 43.72], [-1.22, 0.07, 41.99], [-1.25, 3.66, 41.99], [-2.95, 1.85, 40.15], [-9.86, -1.72, 38.93], [-1.23, 0.07, 37.09], [-1.24, 3.66, 37.08], [-2.96, 1.87, 35.24], [-9.86, -1.75, 33.91], [-1.23, 0.04, 32.04], [-1.25, 3.62, 32.09], [-2.98, 1.85, 30.29], [-6.42, 1.88, 43.72], [-8.12, 0.07, 41.99], [-8.15, 3.66, 41.99], [-9.85, 1.85, 40.15], [-6.41, 1.87, 38.93], [-8.14, 0.07, 37.09], [-8.14, 3.66, 37.08], [-9.86, 1.87, 35.24], [-6.41, 1.93, 33.91], [-8.13, 0.08, 32.13], [-8.13, 3.68, 32.01], [-9.85, 1.81, 30.3], [-2.97, 5.47, 43.72], [-4.67, 3.66, 41.99], [-4.7, 0.08, 41.99], [-6.4, -1.74, 40.15], [-2.96, 5.46, 38.93], [-4.69, 3.66, 37.09], [-4.69, 0.07, 37.08], [-6.41, -1.72, 35.24], [-2.98, 5.45, 33.9], [-4.7, 3.7, 32.01], [-4.7, 0.11, 32.11], [-6.42, -1.63, 30.26]], "largest_force_eV_per_A": 0.041}, "notes_on_the_results": {"warnings": ["Spin–orbit coupling may close or invert Ge₄As₂Te₇'s gap, so its edges may be out by a few tenths of an eV.", "The Fermi level has reached r²SCAN's own valence band, whose carriers hold it back, so the barriers are less sure. The edges are read just behind the relaxed atoms.", "A negative barrier's size isn't reliable, since the edges were corrected after the charge had settled, and the k-mesh misses the band's extremum. It means that there is little or no barrier, and that the other is about the gap.", "The calculated cell of InBi differs in shape from its measured one by over 5%, so the fit and the strains may not be the real crystal's.", "The comparison with measurements had no search of the whole zone, and took every spin–orbit shift from r²SCAN, so it doesn't test how the edges of Ge₄As₂Te₇ are found here."]}, "run_times": ["structure search with the learned potential PET-MAD and D3 (101 atoms): 103 s on 16 vCPUs (AMD EPYC).", "r²SCAN+rVV10 potentials and edges of a bulk crystal in our DFT code (13 atoms): 8 s on 16 vCPUs (AMD EPYC).", "HSE06 band edges of a bulk crystal in our DFT code (13 atoms): 43 s on 16 vCPUs (AMD EPYC).", "r²SCAN+rVV10 relaxation of a slab in our DFT code, 3 runs (36 to 101 atoms): 39 to 236 s each on 16 vCPUs (AMD EPYC).", "r²SCAN+rVV10 single point of a slab in our DFT code (101 atoms): 171 s on 60 vCPUs (Intel Xeon).", "r²SCAN+rVV10 single point of a slab in our DFT code, 2 runs (36 to 65 atoms): 58 to 401 s each on 16 vCPUs (Intel Xeon).", "HSE06 band edges of Ge₄As₂Te₇, at listed points and over the zone, in our DFT code (13 atoms): 103 s on 16 vCPUs (AMD EPYC).", "HSE06 band edges of Ge₄As₂Te₇ over the zone, without and with spin–orbit coupling, each started from r²SCAN, in our DFT code (13 atoms): 436 s on 16 vCPUs (Intel Xeon)."]}